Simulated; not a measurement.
{"formula": "MgCo4O8", "space_group": "C2", "property": "magnetic ground state among collinear orders", "method": {"name": "r²SCAN+U (U = 2.3 eV on Co)", "program": "dft", "known_error": "On oxides and halides with a U in our tests, it told rightly whether a magnet has a net moment or is an antiferromagnet in 158 of 184, missed measured ordered moments by 0.3 μB on average, and gave an order to 10 of 11 that really have none. Its competing phases and elements may have used any of our builds. Put on one zero, their energies agreed within 0.13 meV per atom in nine of ten, but about one magnetic run in fifty ended in another state."}, "notes": ["The moments are spins alone, and a site's is that within a sphere whose radius is about 0.4 of its atom's shortest bond.", "A label such as Co2 counts that element's sites, in the structure's order.", "In our tests on oxides, the gap in r²SCAN with a U missed measured ones by 0.5 eV on average, and was about as often too wide as too narrow.", "With a U, an order of the d orbitals can distort a crystal far more than it really does."], "caution": "Some of these results are doubtful; see the notes after them.", "structure": {"cell": {"a": 7.952, "b": 7.956, "c": 5.693, "beta": 134.27}, "sites": [["Mg", "2a", 0, 0, 0], ["Co", "4c", 0.0008, 0.3805, 0.2477], ["Co", "4c", 0.2456, 0.6258, 0.2462], ["O", "4c", 0.0004, 0.1397, 0.2798], ["O", "4c", 0.0001, 0.6187, 0.7841], ["O", "4c", 0.2212, 0.3631, 0.7158], ["O", "4c", 0.2209, 0.3967, 0.2124]], "relaxed_in": "r²SCAN+U (U = 2.3 eV on Co)", "starting_structure": "a calculated one from the Alexandria database"}, "values": {"magnetic_order": "antiferromagnetic", "kind_of_order_is_decided_in_this_method": true, "net_moment_μB_per_formula_unit": 0.0, "site_moments_μB": {"Co2": [1.04, -1.04], "O1": [0.03, -0.03], "O2": [0.09, -0.09]}, "list_of_orders": [{"order": "the ground state's order (spins opposed in all of the Co2–Co2 pairs at 2.80 Å, all at 2.90 Å, none at 4.89 Å and all at 5.62 Å)", "energy_meV_per_magnetic_atom": -3.2}, {"order": "spins opposed in none of the Co2–Co2 pairs at 2.80 Å, all at 2.90 Å, half at 4.89 Å and all at 5.62 Å", "energy_meV_per_magnetic_atom": -2.5}, {"order": "spins opposed in all of the Co2–Co2 pairs at 2.80 Å, none at 2.90 Å, half at 4.89 Å and all at 5.62 Å", "energy_meV_per_magnetic_atom": -2.0}, {"order": "spins opposed in none of the Co2–Co2 pairs at 2.80 Å, all at 2.90 Å, half at 4.89 Å and half at 5.62 Å", "energy_meV_per_magnetic_atom": -1.5}, {"order": "parallel spins", "energy_meV_per_magnetic_atom": 0}]}, "ground_state": {"method": "r²SCAN+U", "program": "dft", "energy_above_hull_meV_per_atom": 94}, "notes_on_the_results": {"notes": ["By their coarse meshes of k-points, the list's energies can be several meV off.", "The crystal's relaxation began in space group F-43m with 13 atoms in the primitive cell, and didn't keep that symmetry.", "Spins are opposed in all of the Co2–Co2 pairs at 2.80 Å and in all at 2.90 Å. The spins form alternating (100) layers, 2.8 Å apart. In the usual cubic axes of the undistorted crystal, they are (110) layers.", "This is the lowest state found from 15 collinear starts. The list's distances and energies, per magnetic atom, are from rougher runs with fewer k-points, on the structure relaxed from parallel spins. With the two compared states relaxed and with the full k-points, this state lies 3.3 meV per magnetic atom below parallel spins. The list leaves out further states, from −1.2 up. The atoms that count as magnetic here are half of the Co.", "The electrons with a U may settle in several states, and this is the lowest that a search found in this cell. The orbitals with a U have less symmetry than the starting structure, and the atoms were free to follow. A run that starts from free atoms' orbitals, with high parallel spins, ends instead in a metal with moments of 0.3 μB. That lies 21 meV per atom above the lowest state that a search of the orbitals finds, with both on a starting guess that a learned potential had relaxed and DFT hadn't."]}}